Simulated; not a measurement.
{"step": "MoO2Br2* → MoOBr2* + O*", "covered_by": "C2H5*, 4 in the cell, or 3.6 a nm²", "face": "Mo(110)", "about": "Part of a network of reactions for the thermal atomic layer deposition of Mo on itself. The slab was cut from the crystal at rev-vdW-DF2's lattice (a = 3.149 Å), and is 6.7 Å thick, with its lowest 50% of atoms held. In rev-vdW-DF2's tests of this slab with Cl, CO and an adatom, a finer k-mesh than the energies' moved an energy of adsorption by up to 0.03 eV (1.5%), a wider cell (where the site was the same) by 0.02 eV (0.8%), and more held layers by 0.02 eV (0.9%), where the percentages are of those energies' mean size. ", "method": "Plane-wave PAW DFT in our DFT code. rev-vdW-DF2 made the structures and vibrations, from starts that learned potentials proposed, and r²SCAN+rVV10, optB88-vdW and RPBE are single points on those structures. optB88-vdW is close kin to rev-vdW-DF2, so their agreement shows little. RPBE has no dispersion, so it binds large fragments too weakly, to the slab and to each other. A star marks what is adsorbed. Energies are electronic, with no zero-point energy unless they say so. PET-MAD ran with D3 dispersion. The slab is Mo64, with its lowest 32 atoms held, in a cell of 1.12 nm² by 25 Å, with a dipole correction. Its k-mesh is 2×2 shifted for structures and 3×3 for energies, which are extrapolated from a Gaussian smearing of 0.2 eV. Each energy had a search for lower electronic states. rev-vdW-DF2's also tested for a magnet, and the other methods have spin only where it found one. In a bond or a structure the slab's atoms are marked (s) and the layer's (l), and z is from the slab's highest atom under the layer alone. Atoms count as bonded within 1.22 times the sum of their covalent radii plus 0.1 Å, and hollows of different stacking aren't told apart. Wavenumbers are with the slab held still, so by the reduced mass the stretch of a bond to one of its atoms is too low, by up to about half where that atom is much the lighter. The layer is held still too, so the stretch of a heavy atom's bond to one of its light atoms can be several times too low. The layer's copies are spectators, and whatever the equation names is added to them. Every structure has that same count, which stay whole on the slab but are arranged anew, and its energy is taken against the layer alone, as its own search arranged it, which needn't be the lowest way. What is added can squeeze the spectators into the rest of a small cell, which can cost more than on a wide face at this coverage. Only a metal atom that is added, bare or in a complex, may bond to spectators, and not if one of its ligands is their like. Any other bond to one counts as another species, and so as another step. Whether such a layer would form, or last at a process's temperature, isn't tested here. Each reactant and product is at its lowest found, in a cell of its own with the whole layer. But MoO2Br2* was sought by landing the free molecule, so a lower form may lie behind a barrier. A path may pass through such a form, and the values still count from the given one.", "the_layer_alone_in_rev-vdW-DF2": {"copies_by_their_bonds": {"C to 1 Mo; C to 3 Mo; H to 1 Mo (×3)": 4}}, "search": "The learned potential PET-MAD began 18 scans and 40 guesses with the bonds half made, tried tops in 80 further arrangements of the spectators, and refined the lowest. DFT tried 2 of its lowest paths, and a lower one may exist. Moves between sites, of the spectators too, are taken to be faster than the step.", "known_errors": ["Against 15 barriers of small molecules on Ru, Rh, Ir and NiAl, derived from measurements (three are those of functionals that match molecular beams, one of them RPBE), the mean absolute error was 0.41 eV (46% of the mean size) in rev-vdW-DF2, 0.50 (55%) in r²SCAN+rVV10, 0.35 (39%) in optB88-vdW and 0.16 (18%) in RPBE. On average rev-vdW-DF2 put the 7 from the gas 0.56 eV (77%) too low, the 5 splittings on the surface 0.29 eV (31%) too low and the 3 recombinations 0.28 eV (22%) too high. In rev-vdW-DF2, 29 differences between them of over 0.2 eV (0.87 on average) were 58% off, and 86% had the right sign. So rev-vdW-DF2 missed our pass mark (0.2 eV and 25%, with differences under 50% off and 85% right in sign). RPBE met it. Trends between faces are barely tested. No measured case had a halogen, a precursor or a large ligand, or was on Mo or a silicide.", "In all 26 whole reactions that were checked against tabulated enthalpies (of metal halides, carbonyls and RuO₄), all four methods put the way from the gaseous precursor to the film too far uphill, by a mean 1.6 to 1.9 eV a molecule (47% to 57% of the mean size). Their spread doesn't show this error, and how it's shared among the steps is unknown.", "That check is of clean faces. Among spectators only two values were checked, water's binding among O on Ru and CO's barrier to burning among O on Rh (with 0.44 of a layer, against the measured 0.5), and the mean absolute error was 0.18 eV (20% of the mean size) in rev-vdW-DF2, 0.33 (37%) in r²SCAN+rVV10, 0.18 (21%) in optB88-vdW and 0.27 (30%) in RPBE. These are too few for a pass.", "A lower arrangement may exist. A fragment that is no step's reactant has seldom had such a start.", "Of 161 random states and tops on covered faces, a search twice as long from another seed found one lower by over 0.1 eV for 29 (18%), by 1.12 eV at most, and only a higher one for 25. It found one for 1 of the 2 that had none.", "In 14 random cases with no spin in the narrower cells, VASP's r²SCAN+rVV10 gave the saddles' heights over their two ends within 0.008 eV of this program's on average (1.0% of their mean size), and 0.04 eV at worst."], "outcome": "The top is a saddle that was converged on DFT's forces, with a negative curvature along its mode. DFT relaxations from its two sides gave the structures before and after it. Those could stop at 0.05 eV/Å, so either may be a shelf and no true minimum.", "top_above_the_reactants_eV": {"covered": {"rev-vdW-DF2": 0.11, "r²SCAN+rVV10": 0.1, "optB88-vdW": 0.11, "RPBE": 0.01, "range": "0.10 eV, of values near zero (0.01 eV without RPBE)"}, "clean": {"rev-vdW-DF2": 0.36, "r²SCAN+rVV10": 0.34, "optB88-vdW": 0.34, "RPBE": 0.33}}, "top_above_the_free_molecule_eV": {"covered": {"rev-vdW-DF2": -4.66, "r²SCAN+rVV10": -5.26, "optB88-vdW": -4.79, "RPBE": -2.41, "range": "2.85 eV, 67% of their mean size (0.60 eV without RPBE)", "signs": "agree"}, "clean": {"rev-vdW-DF2": -5.08, "r²SCAN+rVV10": -5.71, "optB88-vdW": -5.03, "RPBE": -2.97}}, "rise_of_the_top_from_the_clean_face_eV": {"rev-vdW-DF2": 0.42, "r²SCAN+rVV10": 0.45, "optB88-vdW": 0.24, "RPBE": 0.56, "range": "0.32 eV, 77% of their mean size (0.21 eV without RPBE)", "signs": "agree"}, "entrance": "PET-MAD pressed the molecule through the layer onto the slab and lifted it off in several ways, and DFT relaxed only the highest point of the lowest one or two, with the height of its centre held and springs that keep its bonds from stretching far, which can raise it. A point whose layer then moved by over 0.8 Å is passed over, so the easiest way in may be lower. It lay 5.0 Å from the slab, and at -0.52 eV against the free molecule in rev-vdW-DF2. So no clear barrier over the gas was seen, but the potential may hide one further in.", "rates": {"about": "By transition-state theory, at kT/h over the highest in free energy of the top and the two sides, with no tunnelling, diffusion or count of equivalent paths. Where two fragments meet, a constant is per site, and is to be multiplied by both coverages. The adsorbate's atoms vibrate harmonically on a rigid slab, with imaginary modes and those under 50 cm⁻¹ raised to that, which understates the entropy of what is loosely bound. They leave out the layer's own vibrations and the entropy of its arrangements. The products apart have no energy here, so no rise to them is counted.", "°C": [200, 300, 400], "forward": {"rev-vdW-DF2_zero_point_change_to_the_top_eV": -0.01, "rev-vdW-DF2_prefactor_over_the_top_at_300_°C_per_s": "2.7e+12", "log10_rate_constant_per_s": {"rev-vdW-DF2": [11.3, 11.5, 11.7], "r²SCAN+rVV10": [11.4, 11.6, 11.7], "optB88-vdW": [11.4, 11.5, 11.7], "RPBE": [12.3, 12.4, 12.4], "range": [1.0, 0.9, 0.7], "range_without_RPBE": [0.1, 0.1, 0.0]}}, "from_the_gas": {"about": "Of an ideal gas that is trapped at every collision, and then either leaves or takes this step, on 15 sites a nm². It assumes a free way to where the path begins, which may be a ready hole in the layer, so the real chance may be orders of magnitude lower.", "collisions_per_site_and_s_at_10_Pa": [4800.0, 4300.0, 4000.0], "log10_chance_per_collision_if_the_way_in_is_free": {"rev-vdW-DF2": [0.0, 0.0, 0.0], "r²SCAN+rVV10": [0.0, 0.0, 0.0], "optB88-vdW": [0.0, 0.0, 0.0], "RPBE": [0.0, 0.0, 0.0], "range": [0.0, 0.0, 0.0], "range_without_RPBE": [0.0, 0.0, 0.0]}}}, "in_rev-vdW-DF2": {"apart": {"MoO2Br2*": "Mo to 4 Mo; Br to 1 Mo; O to 2 Mo; O to 3 Mo"}, "along_the_path": {"before": {"eV_against_the_top_on_the_structures_mesh": -0.12, "parting_Mo1–O5_Å": 2.2, "bonded": "Mo to 4 Mo; Br to 1 Mo; O to 2 Mo; O to 3 Mo"}, "top": {"eV_against_the_top_on_the_structures_mesh": 0.0, "parting_Mo1–O5_Å": 2.72, "bonded": "Mo to 5 Mo; Br to 1 Mo; O to 2 Mo; O to 3 Mo"}, "after": {"eV_against_the_top_on_the_structures_mesh": -0.28, "parting_Mo1–O5_Å": 3.49, "bonded": "Mo to 4 Mo; Br to 1 Mo; O to 2 Mo; O to 3 Mo"}}, "at_the_top": {"bonds_to_the_slab_Å": {"Mo1–Mo(s)": [2.35, 2.86, 3.14, 3.36, 3.46], "Br3–Mo(s)": [2.7], "O4–Mo(s)": [2.08, 2.14], "O5–Mo(s)": [2.06, 2.11, 2.12]}, "own_bonds_Å": {"Mo1–Br2": 2.51, "Mo1–Br3": 2.57, "Mo1–O4": 1.94}, "bader_charge_e": -2.23, "bader_charges_e": {"Mo1": 1.02, "Br2": -0.56, "Br3": -0.52, "O4": -1.07, "O5": -1.1}, "work_function_eV": {"the_layer_alone": 3.19, "with_it": 4.1}, "wavenumbers_cm-1": "63i 47 55 71 102 117 179 182 249 287 304 336 403 453 553", "to_the_nearest_spectators_Å": ["O4–H(l) 2.22", "Br3–H(l) 2.78", "Br2–H(l) 2.93"], "structure_Å": "Mo1 0.00 0.00 1.97; Br2 -1.21 -1.19 3.82; Br3 2.26 -0.98 2.71; O4 0.28 1.88 1.63; O5 -2.45 0.91 1.23; Mo(s) -2.74 -0.82 0.02; Mo(s) -0.11 -0.95 -0.17; Mo(s) -1.00 1.80 -0.01; Mo(s) 2.61 -0.87 0.04; Mo(s) 1.70 1.78 0.02; Mo(s) -3.73 1.80 -0.11; H(l) 0.21 3.58 3.06; H(l) 4.06 1.09 3.14; H(l) -3.55 -1.13 2.04"}}, "doubts": ["Some of these results are doubtful; see the notes after them."], "notes_on_the_results": {"doubts": ["On PET-MAD 97 of 112 starts of MoO2Br2* on the clean face broke up, so it may split as it lands. Its state is only the lowest that stayed whole."]}, "run_times": ["a search for a fragment's layers with the learned potential PET-MAD (141 atoms): 2,968 s on 16 vCPUs (AMD EPYC).", "anneals by molecular dynamics, and relaxations with a learned potential, and not DFT (92 atoms): 131 s on one shared H100.", "relaxations with a learned potential, and not DFT (92 atoms): 2 s on one shared H100.", "rev-vdW-DF2 relaxation of a slab in our DFT code, 5 runs (92 atoms): 65 to 107 s each on 16 vCPUs (AMD EPYC).", "rev-vdW-DF2 single point on a slab in our DFT code, with a search for lower electronic states, 3 runs (92 to 97 atoms): 41 to 477 s each on 16 vCPUs (AMD EPYC).", "a search for a fragment's poses with the learned potential PET-MAD (69 atoms): 492 s on 16 vCPUs (AMD EPYC).", "a search for a step's saddles with the learned potential PET-MAD, 2 runs (69 to 97 atoms): 865 to 2,667 s each on 16 vCPUs (AMD EPYC, Intel Xeon).", "a search for a fragment's poses among spectators with the learned potential PET-MAD (97 atoms): 1,294 s on 16 vCPUs (Intel Xeon).", "rev-vdW-DF2 search for a saddle and its ends in our DFT code, with the learned potential PET-MAD choosing the steps (97 atoms): 1,101 s on 16 vCPUs (Intel Xeon).", "r²SCAN+rVV10 single point on a slab in our DFT code, with a search for lower electronic states, 2 runs (92 to 97 atoms): 171 to 259 s each on 16 vCPUs (AMD EPYC).", "optB88-vdW single point on a slab in our DFT code, with a search for lower electronic states, 2 runs (92 to 97 atoms): 62 to 74 s each on 16 vCPUs (AMD EPYC, Intel Xeon).", "RPBE single point on a slab in our DFT code, with a search for lower electronic states, 2 runs (92 to 97 atoms): 38 to 111 s each on 16 vCPUs (AMD EPYC, Intel Xeon).", "rev-vdW-DF2 force constants of an adsorbate by finite differences in our DFT code (97 atoms): 440 s on 16 vCPUs (AMD EPYC)."]}